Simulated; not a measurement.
{"material": "amorphous Sn₇₂Mg₁₅W₁₃ oxide", "family": "amorphous oxide semiconductors", "design": {"base": "Sn", "second": "W", "second_percent": 13, "third": "Mg", "third_percent": 15, "fourth": null, "fourth_percent": 0}, "nominal_atomic_percent": {"Mg": 5.03, "O": 66.44, "Sn": 24.16, "W": 4.36}, "method": "One cell of this glass, which learned potentials quenched from the melt and DFT then relaxed. One cell's values scatter about the glass's. Springs kept the hot anions from pairing. So fast a quench leaves more disorder than a real glass has, and the composition may really crystallise or unmix. VASP then calculated the cells in r²SCAN+rVV10 at one k-point, without spin. A cell counts as relaxed if no force is over 0.15 eV/Å. A learned potential proposes how the ions follow a strain or a field, and directions in which it slides are pinned. That can leave one cell's modulus a fifth too high. The moduli are Voigt's averages, an upper bound. Neighbours are counted within 1.32 times the cation's usual distance to its three nearest anions, and their means are over the cations. The mean bond length averages each kind of bond's median. The formation energy is from the elements' crystals and molecules, whose runs had their own cutoff and k-meshes, with no correction. The electrons' responses are plain r²SCAN's. ε∞ is from our DFT code, by perturbation theory on a 3×3×3 mesh, with the cells as VASP had relaxed them. The ions' part of κ is VASP's, with Born charges from a finite field at one k-point. The spectrum is VASP's, of independent electrons on a 3×3×3 mesh, with the empty bands raised by HSE06's shift. Tauc's line is fitted where α is 30,000 to 200,000 per cm, and no gap is given where it ends well below the cells' lowest transitions. The index is at 633 nm, from our DFT code's ε∞, with that spectrum's dispersion.", "check_against_measurements": {"summary": "Against measurements on dense films and bulk glasses of oxides and oxynitrides, this method's mean error, and its root-mean-square error in a change, were: density 1% low and 5% (45 cases); Young's modulus 18% low and 21% (29 cases); index 1% high and 3% (34 cases); dielectric constant κ 3% low and 37% (76 cases); Tauc gap 13% low and 23% (31 cases, and 1 with no value). Over amorphous materials of all sorts, they were 1% high and 2% for 50 bond lengths, and 1% high and 13% for 53 coordination numbers. No formation energy or thermal conductivity was compared. Those cases had ε∞ from VASP's finite field at one k-point, so the index and κ with our DFT code's ε∞ haven't been compared with measurements.", "properties": {"density": {"bar": "met", "least_change_taken_as_resolved": "12%"}, "Young's modulus": {"bar": "missed, with an error in a change of 21% (23% among films), against a bar of 11% and 64% for predicting no change", "least_change_taken_as_resolved": "26%"}, "refractive index": {"bar": "missed, with an error in a change of 4.1% among films, against a bar of 3.5% and 19% for predicting no change", "least_change_taken_as_resolved": "7%"}, "dielectric constant κ": {"bar": "missed, with an error in a change of 37% (45% among films), against a bar of 15% and 90% for predicting no change", "least_change_taken_as_resolved": "57%"}, "mean bond length": {"bar": "missed, with an error in a change of 2.7% among films, against a bar of 2% and 22% for predicting no change", "least_change_taken_as_resolved": "4%"}, "mean coordination number": {"bar": "missed, with an error in a change of 13% (15% among films), against a bar of 10% and 69% for predicting no change", "least_change_taken_as_resolved": "17%"}}}, "atoms_in_the_cell": {"Mg": 5, "O": 65, "Sn": 24, "W": 4}, "density_g_per_cm3": 6.144, "youngs_modulus_gpa": 110.127, "mean_coordination": 5.485, "mean_bond_length_angstrom": 2.03, "formation_energy_ev_per_atom": -1.923, "static_dielectric_constant": 14.095, "refractive_index": 2.05, "tauc_gap_ev": 3.121, "bulk_modulus_gpa": 83.699, "shear_modulus_gpa": 42.995, "electronic_dielectric_constant": 4.018, "hse06_gap_between_levels_at_gamma_ev": 2.858, "failures": [], "structure_from_the_learned_potential": {"cubic_cell_side_angstrom": 10.897, "positions_angstrom": {"Mg": [[8.23, 1.074, 0.43], [2.256, 3.052, 9.361], [0.444, 9.155, 1.264], [5.534, 5.184, 4.004], [9.437, 6.26, 2.073]], "O": [[1.729, 1.117, 8.781], [8.922, 4.626, 9.515], [2.392, 3.899, 2.166], [9.611, 0.05, 1.611], [7.076, 0.155, 2.374], [10.676, 2.49, 7.35], [0.691, 9.445, 3.199], [0.742, 1.986, 2.717], [6.235, 1.085, 0.072], [5.386, 6.917, 4.945], [8.723, 2.03, 3.71], [9.721, 6.869, 4.101], [9.48, 8.271, 1.803], [3.809, 1.318, 2.77], [1.908, 9.78, 7.274], [1.552, 7.777, 9.477], [5.011, 0.367, 8.791], [3.913, 4.73, 5.1], [0.065, 4.416, 5.377], [5.057, 5.509, 2.144], [4.94, 8.791, 6.718], [9.734, 7.993, 8.258], [6.431, 2.854, 2.479], [5.471, 10.565, 4.706], [3.179, 0.942, 6.47], [9.915, 5.766, 7.209], [2.627, 7.922, 4.888], [5.09, 2.925, 7.551], [4.351, 6.191, 7.707], [4.13, 8.827, 9.083], [9.027, 10.085, 3.945], [7.544, 9.439, 0.507], [1.817, 7.776, 1.31], [4.441, 9.273, 0.698], [5.9, 4.055, 10.498], [10.823, 0.447, 5.28], [8.838, 3.013, 1.051], [1.941, 2.607, 5.06], [1.598, 6.346, 6.83], [9.82, 4.384, 3.138], [10.246, 10.711, 7.675], [3.421, 6.003, 0.107], [7.772, 8.773, 6.136], [10.656, 9.693, 10.363], [8.101, 4.088, 6.347], [1.124, 2.571, 0.123], [10.88, 5.383, 0.91], [0.754, 4.459, 9.269], [8.24, 0.101, 9.502], [7.35, 2.487, 8.536], [1.727, 0.085, 0.899], [7.048, 8.407, 3.183], [8.078, 0.952, 6.447], [2.49, 3.619, 7.508], [9.871, 1.881, 10.005], [6.823, 8.953, 8.993], [7.638, 5.494, 1.277], [5.805, 6.914, 10.405], [7.225, 6.338, 7.941], [1.339, 5.903, 3.373], [5.514, 2.461, 4.992], [3.689, 2.445, 10.539], [10.805, 8.557, 5.943], [8.729, 7.134, 10.257], [7.495, 4.796, 3.886]], "Sn": [[1.01, 3.777, 3.713], [3.663, 2.936, 6.028], [6.13, 8.756, 5.031], [1.931, 5.76, 1.421], [6.848, 2.595, 6.535], [0.565, 0.618, 10.294], [5.626, 1.111, 3.37], [3.563, 6.54, 5.932], [5.758, 10.094, 10.371], [10.392, 3.79, 10.696], [3.138, 8.013, 10.68], [10.674, 0.368, 3.303], [0.86, 8.083, 7.688], [9.144, 5.238, 5.111], [5.582, 7.54, 8.34], [1.108, 0.928, 6.834], [9.056, 1.429, 8.189], [2.602, 1.935, 1.395], [0.694, 4.462, 7.28], [9.294, 10.01, 5.973], [5.464, 2.279, 9.538], [8.822, 9.132, 9.727], [3.826, 10.252, 7.539], [0.745, 7.738, 4.274]], "W": [[8.171, 3.361, 2.742], [8.82, 6.204, 8.679], [8.174, 9.484, 2.314], [5.961, 5.51, 0.62]]}}, "structure_relaxed_by_dft": {"cubic_cell_side_angstrom": 10.865, "positions_angstrom": {"Mg": [[8.199, 1.086, 0.456], [2.243, 3.061, 9.33], [0.467, 9.148, 1.258], [5.534, 5.145, 3.996], [9.414, 6.245, 2.06]], "O": [[1.733, 1.101, 8.755], [8.879, 4.582, 9.497], [2.397, 3.881, 2.15], [9.603, 0.043, 1.591], [7.099, 0.174, 2.336], [10.629, 2.46, 7.327], [0.701, 9.447, 3.191], [0.748, 1.977, 2.7], [6.207, 1.115, 0.1], [5.379, 6.872, 4.946], [8.799, 1.998, 3.707], [9.706, 6.84, 4.076], [9.487, 8.241, 1.786], [3.809, 1.304, 2.748], [1.89, 9.745, 7.257], [1.562, 7.741, 9.466], [5.004, 0.386, 8.763], [3.894, 4.702, 5.071], [0.013, 4.359, 5.339], [5.004, 5.531, 2.168], [4.922, 8.795, 6.687], [9.723, 7.928, 8.262], [6.451, 2.851, 2.517], [5.474, 10.531, 4.662], [3.17, 0.926, 6.429], [9.862, 5.754, 7.157], [2.631, 7.927, 4.889], [5.049, 2.934, 7.535], [4.321, 6.182, 7.688], [4.102, 8.806, 9.041], [8.99, 10.038, 3.938], [7.524, 9.374, 0.504], [1.844, 7.767, 1.338], [4.446, 9.293, 0.7], [5.861, 4.076, 10.489], [10.784, 0.427, 5.282], [8.809, 3.001, 1.047], [1.922, 2.596, 5.029], [1.578, 6.309, 6.792], [9.817, 4.378, 3.072], [10.177, 10.646, 7.678], [3.446, 5.999, 0.108], [7.746, 8.691, 6.104], [10.634, 9.647, 10.32], [8.071, 4.051, 6.351], [1.12, 2.568, 0.115], [0.012, 5.387, 0.899], [0.725, 4.457, 9.222], [8.19, 0.108, 9.506], [7.313, 2.484, 8.529], [1.747, 0.065, 0.87], [7.022, 8.37, 3.162], [8.018, 0.923, 6.428], [2.461, 3.587, 7.466], [9.837, 1.878, 9.971], [6.808, 8.952, 8.929], [7.595, 5.525, 1.294], [5.764, 6.947, 10.377], [7.182, 6.289, 7.905], [1.372, 5.891, 3.387], [5.492, 2.434, 4.977], [3.671, 2.442, 10.51], [10.76, 8.516, 5.926], [8.633, 7.108, 10.217], [7.502, 4.793, 3.894]], "Sn": [[1.009, 3.775, 3.689], [3.648, 2.91, 5.992], [6.098, 8.717, 5.003], [1.964, 5.751, 1.428], [6.801, 2.583, 6.534], [0.55, 0.611, 10.261], [5.629, 1.105, 3.33], [3.538, 6.505, 5.906], [5.775, 10.091, 10.334], [10.363, 3.781, 10.673], [3.152, 8.014, 10.664], [10.618, 0.388, 3.308], [0.857, 8.046, 7.677], [9.094, 5.267, 5.151], [5.568, 7.529, 8.301], [1.103, 0.92, 6.813], [9.006, 1.418, 8.168], [2.591, 1.919, 1.383], [0.672, 4.429, 7.232], [9.25, 9.956, 5.961], [5.442, 2.299, 9.523], [8.799, 9.106, 9.684], [3.804, 10.232, 7.529], [0.757, 7.736, 4.255]], "W": [[8.208, 3.349, 2.765], [8.777, 6.163, 8.659], [8.164, 9.437, 2.293], [5.914, 5.541, 0.635]]}}, "run_times": ["r²SCAN response to a field in our DFT code, 4 runs (98 to 102 atoms): 30 to 36 s each on one H100."]}